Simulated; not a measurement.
{"formula": "BaSn4Bi2", "space_group": "C2/m", "property": "orbital make-up of the electronic states", "method": {"name": "r²SCAN+rVV10, with Löwdin's projections of the states", "program": "our DFT code", "known_error": "In our tests on 61 crystals, our DFT code and VASP agreed within 0.05 eV on a centre and 1 point on a share nine times in ten, but another choice of orbitals often changes a share by 10 to 60% of itself, and typically moves a centre by 0.1 eV, or by 0.3 for an early metal's d and 0.7 for a metal's p."}, "notes": ["Our DFT code projects the states on free atoms' orbitals, made orthogonal by Löwdin's method, and our own script averages over energy, so counts and shares are approximate.", "A shell's centre is the mean energy of the middle 80% of its filled states, over all its element's atoms, and its marks are the means around their 10% and 90% points. Its count includes its share of the bonds, so a formally empty shell has one too.", "Energies are from the Fermi level, and states are counted down to −17 eV. A shell may have gaps between its marks, so its centre is a mean and needn't be a level. Weight in a distant band can pull a mark far out, and the centre too.", "Densities of states are of both spins, and are converged to about 5%, except beside narrow peaks and in dips. Those at the Fermi level are averaged over about 0.1 eV, so beside a steep edge they take in its tail.", "The rest of the states lies in shells that aren't named, such as most elements' outer s, or in no orbital, as between the atoms. Most metals' empty p shells aren't projected on, so their neighbours' counts and shares take in part of that weight.", "The empty d shell of Ba is projected on for the shares, and not for the counts.", "The d shell of Ba is wide enough to take in part of the neighbours' states, so its weight at the Fermi level can be too high.", "These states are calculated without spin–orbit coupling, which would split Ba 5p, Bi 6p and Sn 5p."], "structure": {"cell": {"a": 12.633, "b": 4.338, "c": 8.152, "beta": 104.61}, "sites": [["Ba", "2a", 0, 0, 0], ["Sn", "4i", 0.1486, 0, 0.4496], ["Sn", "4i", 0.4405, 0, 0.3188], ["Bi", "4i", 0.255, 0, 0.8462]], "relaxed_in": "r²SCAN+rVV10", "starting_structure": "a calculated one from the Alexandria database"}, "values": {"filled_shells": {"Ba 5p": {"electrons_per_atom": 6.0, "centre_eV": -13.94, "lower_mark_eV": -14.1, "upper_mark_eV": -13.3}, "Sn 5s": {"electrons_per_atom": 1.7, "centre_eV": -6.65, "lower_mark_eV": -9.7, "upper_mark_eV": -2.0}, "Sn 5p": {"electrons_per_atom": 2.4, "centre_eV": -2.93, "lower_mark_eV": null, "upper_mark_eV": -0.6}, "Bi 6s": {"electrons_per_atom": 1.9, "centre_eV": -10.8, "lower_mark_eV": -12.1, "upper_mark_eV": -6.0}, "Bi 6p": {"electrons_per_atom": 3.4, "centre_eV": -2.53, "lower_mark_eV": -6.5, "upper_mark_eV": -0.6}}, "states_at_the_fermi_level_per_eV_per_atom": 0.39, "mean_states_per_eV_per_atom_in_ranges_from_the_fermi_level": {"−1.5 to 0 eV": 0.54, "−0.3 to 0 eV": 0.44, "0 to 0.3 eV": 0.36, "0 to 1.5 eV": 0.59}, "shares_at_the_fermi_level_percent": {"Sn 5p": 44, "Bi 6p": 31, "Ba 5d": 11, "Sn 5s": 9, "Bi 6s": 2, "the rest": 4}, "states_at_the_fermi_level_per_eV_per_atom_of_its_element": {"Ba 5d": 0.3, "Sn 5s": 0.059, "Sn 5p": 0.3, "Bi 6s": 0.032, "Bi 6p": 0.42}}, "ground_state": {"method": "r²SCAN+rVV10", "program": "our DFT code", "energy_above_hull_meV_per_atom": 140, "magnetic_order": "none"}, "notes_on_the_results": {"notes": ["Part of Sn 5p lies far down, among the s bands, which pull its lower mark down to −8.6 eV, so that isn't given as a value.", "Within 1.5 eV of the Fermi level the density of states, per eV and atom and averaged over about 0.1 eV, is highest (0.83) at +1.10 eV. Within 1.5 eV of the Fermi level it is lowest (0.36) at +0.15 eV."]}, "run_times": {"this_property": ["Our DFT code, r²SCAN+rVV10 single point with density of states, 2 runs (7 atoms, 405 k-points, 2,304-point k-mesh for the density of states): 47 to 53 s each on 16 vCPUs (AMD EPYC).", "Of these, the runs added for the analysis of the shells (methods run: r²SCAN+rVV10) used 13 vCPU-minutes.", "Of these, the runs added for the analysis of the Fermi level (methods run: r²SCAN+rVV10) used 14 vCPU-minutes.", "A calculation may also rest on runs that weren't added for it."]}}